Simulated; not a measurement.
{"formula": "Hf6CrRu5", "space_group": "Immm", "property": "Bader charges", "method": {"name": "r²SCAN, with Bader's analysis of the density", "program": "our DFT code", "known_error": "In our tests on over 100 crystals, our DFT code's and VASP's mean charges of an element differed by 0.01 e in the median, and by about 0.3 e at most, in perchlorates, where our DFT code's match a calculation with all the electrons."}, "notes": ["Sites are numbered by element in the order of the structure's list, and are given only where an element's atoms differ by 0.05 e or more.", "A Bader charge is not an oxidation state: in a salt it's usually smaller, and in an alloy it also counts how the atoms share the space.", "Our own script averages the atoms' charges, and gives any maximum of the density on a bond between two like atoms of a non-metal or metalloid to those atoms.", "Electrons between the atoms, as in an electride, count as an atom's unless the density has a maximum there.", "The values leave out spin–orbit coupling.", "The remaining notes are on the crystal's structure and ground state.", "r²SCAN puts the magnetic metals Cr, Fe and Co too low in energy beside many of their compounds, so one that has been made can seem unstable, most of all where that element is among its competing phases.", "r²SCAN can give a metal moments that are too large, or that the real one lacks, and can choose the wrong order."], "structure": {"cell": {"a": 4.57, "b": 6.483, "c": 13.696}, "sites": [["Hf", "4g", 0, 0.2524, 0], ["Hf", "8l", 0, 0.2482, 0.3327], ["Cr", "2b", 0, 0.5, 0.5], ["Ru", "2c", 0.5, 0.5, 0], ["Ru", "4i", 0, 0, 0.1646], ["Ru", "4j", 0.5, 0, 0.3328]], "relaxed_in": "r²SCAN", "starting_structure": "a calculated one from the Alexandria database"}, "values": {"mean_charges_e": {"Hf": 1.49, "Cr": -0.37, "Ru": -1.71}, "charges_of_unlike_sites_e": {"Hf1": 1.44, "Hf2": 1.51, "Ru1": -1.78, "Ru2": -1.8, "Ru3": -1.57}, "mean_basin_volumes_Å3": {"Hf": 13.3, "Cr": 15.7, "Ru": 21.5}}, "ground_state": {"method": "r²SCAN", "program": "our DFT code", "energy_above_hull_meV_per_atom": 39, "magnetic_order": "ferromagnetic"}, "run_times": {"this_property": ["Our DFT code, r²SCAN single point with Bader charges (12 atoms, 576 k-points, spin-polarised): 2.2 min on 16 vCPUs (Intel Xeon)."]}}